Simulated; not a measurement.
{"material": "MgAu on GaN(000-1)", "family": "contacts to nitride semiconductors", "design": {"semiconductor": "GaN", "face": "(000-1)", "contact": "MgAu"}, "name": "MgAu on GaN(000-1)", "semiconductor": "GaN", "semiconductor_face": "(000-1)", "contact": "MgAu", "contact_structure": "relaxed from COD 1510230", "contact_space_group": "Pm-3m", "spin": "none, so any magnetic order is left out", "terminating_element": null, "segregated_element": null, "method": "Periodic cells of alternating semiconductor and contact, each with two interfaces and its own orientation of the contact, which takes the strain. The learned potential PET-MAD chose each cell's endings and arrangement. Our DFT code then relaxed all but the semiconductor's middle in r²SCAN (PAW, 480 eV). A barrier joins r²SCAN's Fermi level to the bulk's HSE06 band edges through the electrostatic potential in that middle, with spin–orbit coupling in the valence edge. It is the named face's, and the interface energy is the mean of that face's and the opposite one's. The interface energy is against the bulk semiconductor and the strained contact, whose strain energy is the learned potential's, at the chemical potentials given, which are in the middle of any range that is left free, and against the pure element for any added atoms. That with no reservoir has each cell at the potentials that favour it least, of those that the two crystals allow. A relaxation has settled once its forces are under 0.12 eV/Å and the next step promises under 0.03 eV, or once they are under 0.35 eV/Å and two steps have gained under 0.03 eV.", "check_against_measurements": {"summary": "This method failed its comparison with measurements on such contacts. Against published electron barriers of 13 contacts on GaN and AlN, it was 1.16 eV off (root mean square), though studies of n-type and p-type layers differ by more than that among themselves. Within one study, the difference between two contacts was 1.00 eV off, which is worse than the 0.42 eV of predicting none. AlGaN₂, BN, most compounds and interface energies are unchecked. That comparison came before the search was made to favour stoichiometric faces, and a rerun of most of its cases was still worse than predicting none. The calculated gaps of GaN and AlN are 3.15 and 5.61 eV, against a measured 3.43 (Liu et al., MRS Proceedings) and 6.02 (Physical Review B 82, 075208, 2010). So these values are this method's, and aren't known to be a real contact's.", "properties": {}}, "notes": ["on this polar face the barrier is rough, as the potential's slope in the semiconductor's middle is followed in a straight line to the face", "every interface is clean and at 0 K; the search lets the outer 3 to 4 Å of each crystal mix, which for a reactive metal can take up most or all of the contact, as that may be only 11 Å thick", "the search is short and can miss the lowest arrangement, and the barriers have no image lowering or band bending", "the k-mesh is shifted to leave out the zone's centre, so states at a band's very edge aren't sampled; a negative barrier means that the Fermi level lies in the band, and its size is rough", "VASP supplied the band edges' small steps from the k-mesh to the true extrema, and the spin–orbit shift", "in choosing the cells, any more or less N than a stoichiometric face has was priced at whichever end of the semiconductor's range of chemical potentials favours it least", "the search could add or remove outer atoms, so the element that meets the contact needn't be the one that usually ends this face"], "electron_barrier_eV": 1.29, "hole_barrier_eV": 1.86, "hse06_band_gap_eV": 3.15, "interface_energy_J_per_m2": 1.21, "interface_energy_with_no_reservoir_J_per_m2": 1.69, "values_are": "means over the cells", "cells_without_a_result": 0, "barrier_standard_error_eV": 0.22, "barrier_standard_error_is": "from these cells' scatter", "chemical_potentials_against_the_elements_eV": {"Ga": -0.65, "N": -0.65, "Mg": -0.61, "Au": -0.61}, "cells": [{"contact_face": "(110)", "contact_strains_percent": [6.6, -4.5], "area_angstrom2": 61.6, "formula": "Au21Ga62Mg26N63", "electron_barrier_eV": 1.07, "hole_barrier_eV": 2.08, "interface_energy_J_per_m2": 1.1, "rough_electron_barrier_at_the_opposite_face_eV": 1.42, "k_mesh": [6, 2, 1], "largest_force_eV_per_angstrom": 0.101, "relaxation_settled": true, "thickest_mixed_layer_angstrom": 0.1, "contact_atoms": 47, "contact_atoms_over_3.6_angstrom_from_the_semiconductors": 31, "structure_from_the_learned_potential": {"lattice_angstrom": [[4.783, 2.761, 0.0], [-7.971, 8.284, 0.0], [-2.954, -0.543, 37.327]], "species": ["Au", "Mg", "Mg", "Mg", "Au", "Mg", "Au", "Au", "Au", "Au", "Mg", "Au", "Au", "Mg", "Mg", "Mg", "Ga", "N", "N", "Ga", "Ga", "N", "Ga", "N", "Ga", "N", "Mg", "N", "Ga", "N", "Ga", "Ga", "N", "Ga", "Ga", "N", "N", "N", "N", "Ga", "Ga", "N", "Ga", "N", "Ga", "Ga", "Ga", "Ga", "Ga", "Ga", "Ga", "N", "N", "N", "N", "N", "N", "N", "Ga", "Ga", "Ga", "Ga", "Ga", "Ga", "Ga", "N", "N", "N", "N", "N", "N", "N", "Ga", "Ga", "Ga", "Ga", "Ga", "Ga", "Ga", "N", "N", "N", "N", "N", "N", "N", "Ga", "Ga", "Ga", "Ga", "Ga", "Ga", "Ga", "N", "N", "N", "N", "N", "N", "N", "Ga", "Ga", "Ga", "Ga", "Ga", "Ga", "Ga", "N", "N", "N", "N", "N", "N", "N", "Ga", "Ga", "Ga", "Ga", "Ga", "Ga", "Ga", "N", "N", "N", "N", "N", "N", "N", "Ga", "Ga", "Ga", "Ga", "Ga", "Ga", "Ga", "N", "N", "N", "N", "N", "N", "N", "Mg", "Mg", "Mg", "Mg", "Mg", "Au", "Au", "Au", "Au", "Au", "Mg", "Mg", "Mg", "Mg", "Au", "Au", "Au", "Au", "Mg", "Mg", "Mg", "Mg", "Au", "Au", "Au", "Au", "Mg", "Mg", "Mg", "Mg"], "cartesian_positions_angstrom": [[-0.813, 6.554, -15.775], [-0.27, 3.818, -15.647], [2.821, 2.368, -15.521], [-1.885, 9.249, -15.395], [0.381, 1.058, -15.683], [-3.214, 5.197, -15.656], [2.162, 5.127, -15.749], [-4.331, 7.96, -15.601], [-1.617, 4.636, -12.958], [1.143, 3.196, -13.308], [-1.177, 1.658, -13.395], [-1.272, 7.659, -13.152], [-3.677, 9.671, -13.084], [-6.309, 8.768, -13.292], [-3.949, 6.792, -13.183], [0.864, 5.984, -13.435], [1.557, 2.798, -10.773], [-4.81, 6.528, -10.112], [-6.392, 9.231, -10.146], [-3.191, 10.986, -10.764], [-1.563, 8.287, -10.665], [-3.231, 3.539, -10.022], [-4.742, 8.349, -10.711], [3.196, 3.672, -10.152], [-1.626, 2.796, -10.683], [-3.164, 9.207, -10.008], [-3.144, 5.46, -10.599], [-0.028, 3.642, -10.011], [-0.071, 5.48, -10.589], [-1.536, 6.496, -9.97], [-3.176, 9.201, -8.064], [3.187, 3.674, -8.133], [-4.787, 8.289, -7.478], [-1.587, 6.452, -8.046], [-0.007, 3.664, -8.051], [-1.601, 2.738, -7.462], [-3.198, 5.508, -7.482], [-0.009, 5.499, -7.428], [-3.19, 11.053, -7.483], [-6.377, 9.2, -8.132], [-4.779, 6.457, -8.131], [1.604, 2.749, -7.486], [-3.204, 3.646, -8.068], [-1.579, 8.298, -7.443], [-4.783, 8.283, -5.51], [-3.195, 5.522, -5.512], [-1.589, 8.287, -5.494], [-1.594, 2.752, -5.498], [-0.001, 5.518, -5.482], [-0.001, 0.004, -5.515], [1.602, 2.756, -5.513], [-6.377, 9.201, -4.877], [-4.781, 6.446, -4.87], [-3.19, 9.207, -4.88], [-3.184, 3.681, -4.874], [-1.602, 6.44, -4.873], [3.187, 3.675, -4.875], [0.004, 3.672, -4.874], [-6.377, 9.204, -2.917], [-4.783, 6.443, -2.917], [-3.188, 9.204, -2.917], [-3.188, 3.682, -2.917], [-1.594, 6.443, -2.917], [3.188, 3.682, -2.917], [0.0, 3.682, -2.917], [-4.783, 8.284, -2.277], [-3.188, 5.522, -2.277], [-1.594, 8.284, -2.277], [-1.594, 2.761, -2.277], [0.0, 5.522, -2.277], [0.0, 0.0, -2.277], [1.594, 2.761, -2.277], [-4.783, 8.284, -0.32], [-3.188, 5.522, -0.32], [-1.594, 8.284, -0.32], [-1.594, 2.761, -0.32], [0.0, 5.522, -0.32], [0.0, 0.0, -0.32], [1.594, 2.761, -0.32], [-6.377, 9.204, 0.32], [-4.783, 6.443, 0.32], [-3.188, 9.204, 0.32], [-3.188, 3.682, 0.32], [-1.594, 6.443, 0.32], [3.188, 3.682, 0.32], [0.0, 3.682, 0.32], [-6.377, 9.204, 2.277], [-4.783, 6.443, 2.277], [-3.188, 9.204, 2.277], [-3.188, 3.682, 2.277], [-1.594, 6.443, 2.277], [3.188, 3.682, 2.277], [0.0, 3.682, 2.277], [-4.783, 8.284, 2.917], [-3.188, 5.522, 2.917], [-1.594, 8.284, 2.917], [-1.594, 2.761, 2.917], [0.0, 5.522, 2.917], [0.0, 0.0, 2.917], [1.594, 2.761, 2.917], [-4.779, 8.283, 4.858], [-3.186, 5.518, 4.87], [-1.588, 8.277, 4.866], [-1.601, 2.775, 4.868], [-0.004, 5.524, 4.872], [0.005, 0.008, 4.857], [1.592, 2.771, 4.858], [-6.369, 9.214, 5.499], [-4.78, 6.445, 5.511], [-3.186, 9.209, 5.49], [-3.199, 3.68, 5.532], [-1.598, 6.439, 5.527], [3.19, 3.688, 5.495], [0.0, 3.68, 5.522], [-3.172, 9.216, 7.421], [3.189, 3.7, 7.428], [1.624, 0.946, 7.432], [-4.775, 6.436, 7.457], [-0.007, 3.689, 7.473], [-1.608, 6.416, 7.486], [-3.219, 3.68, 7.495], [0.022, 0.028, 8.046], [-1.605, 8.286, 8.074], [-4.763, 8.3, 8.085], [-1.603, 2.752, 8.103], [1.615, 2.773, 8.114], [-3.213, 5.519, 8.145], [-0.019, 5.503, 8.152], [0.042, 0.073, 9.944], [-1.616, 8.26, 9.998], [-4.698, 8.29, 10.005], [-1.627, 2.767, 10.039], [1.609, 2.84, 10.048], [-0.048, 5.463, 10.141], [-3.236, 5.507, 10.131], [-4.873, 6.489, 10.716], [-3.218, 3.638, 10.704], [-1.633, 6.455, 10.698], [-3.167, 9.321, 10.746], [-0.013, 3.594, 10.775], [-6.324, 9.223, 10.816], [3.276, 3.654, 10.83], [-4.771, 10.103, 12.088], [-6.424, 7.411, 12.121], [-0.121, 2.059, 12.265], [-1.673, 6.934, 12.672], [-3.114, 3.462, 12.71], [-4.249, 5.958, 13.081], [-3.5, 8.498, 14.139], [1.7, 1.247, 14.35], [-1.509, 2.663, 14.712], [-0.072, 6.525, 14.861], [0.972, 3.894, 14.832], [4.086, 2.757, 14.942], [-5.81, 6.734, 15.054], [-2.577, 5.428, 15.088], [2.53, 3.322, 17.171], [-2.391, 10.213, 17.324], [-0.733, 4.635, 17.028], [-4.121, 6.081, 17.267], [0.157, 1.923, 17.115], [-4.769, 8.835, 17.069], [1.651, 6.024, 17.12], [-1.688, 7.424, 17.205], [1.501, 1.21, 19.552], [-3.177, 8.136, 19.516], [-1.548, 2.556, 19.377], [0.034, 6.744, 19.38], [3.902, 2.546, 19.491], [-5.591, 6.799, 19.533], [0.8, 3.989, 19.341], [-2.314, 5.313, 19.324]]}, "structure_relaxed_in_r2scan": {"lattice_angstrom": [[4.783, 2.761, 0.0], [-7.971, 8.284, 0.0], [-2.857, -0.445, 37.2]], "species": ["Au", "Mg", "Mg", "Mg", "Au", "Mg", "Au", "Au", "Au", "Au", "Mg", "Au", "Au", "Mg", "Mg", "Mg", "Ga", "N", "N", "Ga", "Ga", "N", "Ga", "N", "Ga", "N", "Mg", "N", "Ga", "N", "Ga", "Ga", "N", "Ga", "Ga", "N", "N", "N", "N", "Ga", "Ga", "N", "Ga", "N", "Ga", "Ga", "Ga", "Ga", "Ga", "Ga", "Ga", "N", "N", "N", "N", "N", "N", "N", "Ga", "Ga", "Ga", "Ga", "Ga", "Ga", "Ga", "N", "N", "N", "N", "N", "N", "N", "Ga", "Ga", "Ga", "Ga", "Ga", "Ga", "Ga", "N", "N", "N", "N", "N", "N", "N", "Ga", "Ga", "Ga", "Ga", "Ga", "Ga", "Ga", "N", "N", "N", "N", "N", "N", "N", "Ga", "Ga", "Ga", "Ga", "Ga", "Ga", "Ga", "N", "N", "N", "N", "N", "N", "N", "Ga", "Ga", "Ga", "Ga", "Ga", "Ga", "Ga", "N", "N", "N", "N", "N", "N", "N", "Ga", "Ga", "Ga", "Ga", "Ga", "Ga", "Ga", "N", "N", "N", "N", "N", "N", "N", "Mg", "Mg", "Mg", "Mg", "Mg", "Au", "Au", "Au", "Au", "Au", "Mg", "Mg", "Mg", "Mg", "Au", "Au", "Au", "Au", "Mg", "Mg", "Mg", "Mg", "Au", "Au", "Au", "Au", "Mg", "Mg", "Mg", "Mg"], "cartesian_positions_angstrom": [[-1.119, 6.467, -15.552], [-0.372, 3.758, -15.536], [2.92, 2.347, -15.562], [-1.975, 9.275, -15.503], [0.475, 1.031, -15.608], [-3.567, 5.159, -15.556], [2.057, 5.08, -15.573], [-4.374, 7.91, -15.365], [-1.52, 4.395, -12.93], [1.258, 3.118, -13.344], [-1.085, 1.56, -13.335], [-0.504, 8.66, -13.133], [-3.537, 9.84, -13.125], [-6.068, 8.68, -13.266], [-2.691, 7.044, -13.334], [0.704, 6.027, -13.342], [1.54, 2.775, -10.804], [-4.836, 6.514, -9.996], [-6.398, 9.21, -10.151], [-3.205, 10.977, -10.774], [-1.544, 8.307, -10.696], [-3.262, 3.55, -10.049], [-4.738, 8.286, -10.67], [3.176, 3.656, -10.147], [-1.648, 2.787, -10.696], [-3.168, 9.191, -10.013], [-3.242, 5.473, -10.68], [-0.037, 3.621, -10.01], [-0.109, 5.454, -10.627], [-1.592, 6.492, -10.038], [-3.187, 9.198, -8.074], [3.176, 3.674, -8.15], [-4.801, 8.298, -7.455], [-1.617, 6.45, -8.103], [-0.019, 3.66, -8.073], [-1.619, 2.738, -7.465], [-3.207, 5.504, -7.465], [-0.033, 5.503, -7.445], [-3.197, 11.056, -7.484], [-6.387, 9.2, -8.147], [-4.803, 6.45, -8.083], [1.595, 2.749, -7.481], [-3.226, 3.652, -8.106], [-1.606, 8.279, -7.427], [-4.793, 8.288, -5.507], [-3.196, 5.515, -5.514], [-1.6, 8.28, -5.492], [-1.607, 2.75, -5.513], [-0.014, 5.516, -5.503], [-0.006, 0.005, -5.522], [1.594, 2.754, -5.52], [-6.387, 9.203, -4.868], [-4.785, 6.445, -4.865], [-3.197, 9.21, -4.868], [-3.197, 3.675, -4.867], [-1.605, 6.437, -4.861], [3.181, 3.675, -4.87], [-0.006, 3.67, -4.873], [-6.377, 9.204, -2.917], [-4.783, 6.443, -2.917], [-3.188, 9.204, -2.917], [-3.188, 3.682, -2.917], [-1.594, 6.443, -2.917], [3.188, 3.682, -2.917], [0.0, 3.682, -2.917], [-4.783, 8.284, -2.277], [-3.188, 5.522, -2.277], [-1.594, 8.284, -2.277], [-1.594, 2.761, -2.277], [0.0, 5.522, -2.277], [0.0, 0.0, -2.277], [1.594, 2.761, -2.277], [-4.783, 8.284, -0.32], [-3.188, 5.522, -0.32], [-1.594, 8.284, -0.32], [-1.594, 2.761, -0.32], [0.0, 5.522, -0.32], [0.0, 0.0, -0.32], [1.594, 2.761, -0.32], [-6.377, 9.204, 0.32], [-4.783, 6.443, 0.32], [-3.188, 9.204, 0.32], [-3.188, 3.682, 0.32], [-1.594, 6.443, 0.32], [3.188, 3.682, 0.32], [0.0, 3.682, 0.32], [-6.377, 9.204, 2.277], [-4.783, 6.443, 2.277], [-3.188, 9.204, 2.277], [-3.188, 3.682, 2.277], [-1.594, 6.443, 2.277], [3.188, 3.682, 2.277], [0.0, 3.682, 2.277], [-4.783, 8.284, 2.917], [-3.188, 5.522, 2.917], [-1.594, 8.284, 2.917], [-1.594, 2.761, 2.917], [0.0, 5.522, 2.917], [0.0, 0.0, 2.917], [1.594, 2.761, 2.917], [-4.776, 8.279, 4.863], [-3.186, 5.515, 4.877], [-1.587, 8.272, 4.873], [-1.599, 2.769, 4.875], [-0.0, 5.52, 4.879], [0.005, 0.004, 4.862], [1.593, 2.767, 4.863], [-6.366, 9.21, 5.494], [-4.779, 6.441, 5.509], [-3.183, 9.207, 5.486], [-3.194, 3.678, 5.53], [-1.595, 6.434, 5.524], [3.19, 3.682, 5.493], [0.002, 3.677, 5.519], [-3.168, 9.21, 7.425], [3.192, 3.694, 7.434], [1.627, 0.94, 7.435], [-4.77, 6.429, 7.464], [-0.003, 3.68, 7.48], [-1.604, 6.409, 7.493], [-3.216, 3.672, 7.504], [0.027, 0.023, 8.036], [-1.601, 8.279, 8.066], [-4.758, 8.293, 8.072], [-1.599, 2.746, 8.097], [1.619, 2.766, 8.108], [-3.206, 5.51, 8.142], [-0.015, 5.495, 8.148], [0.049, 0.067, 9.947], [-1.611, 8.251, 10.004], [-4.692, 8.281, 10.004], [-1.627, 2.75, 10.047], [1.611, 2.819, 10.058], [-0.045, 5.454, 10.156], [-3.231, 5.5, 10.147], [-4.864, 6.481, 10.694], [-3.21, 3.626, 10.705], [-1.625, 6.45, 10.702], [-3.163, 9.315, 10.723], [-0.012, 3.576, 10.768], [-6.306, 9.206, 10.791], [3.279, 3.645, 10.81], [-4.777, 10.1, 12.092], [-6.432, 7.398, 12.114], [-0.166, 2.079, 12.31], [-1.664, 6.938, 12.687], [-3.145, 3.492, 12.724], [-4.227, 5.978, 13.081], [-3.542, 8.528, 14.101], [1.701, 1.27, 14.396], [-1.603, 2.668, 14.769], [-0.089, 6.554, 14.925], [0.891, 3.903, 14.868], [4.067, 2.796, 14.93], [-5.829, 6.665, 15.048], [-2.571, 5.427, 15.101], [2.481, 3.328, 17.163], [-2.379, 10.261, 17.24], [-0.77, 4.62, 17.074], [-4.106, 6.035, 17.258], [0.095, 1.942, 17.122], [-4.717, 8.826, 16.97], [1.591, 6.036, 17.177], [-1.686, 7.41, 17.243], [1.717, 1.235, 19.336], [-3.303, 8.153, 19.421], [-1.605, 2.627, 19.39], [-0.022, 6.718, 19.457], [4.053, 2.648, 19.445], [-5.663, 6.748, 19.493], [0.8, 3.975, 19.366], [-2.405, 5.353, 19.39]]}}, {"contact_face": "(111)", "contact_strains_percent": [5.3, 5.3], "area_angstrom2": 61.6, "formula": "Au18Ga62Mg23N63", "electron_barrier_eV": 1.51, "hole_barrier_eV": 1.64, "interface_energy_J_per_m2": 1.31, "rough_electron_barrier_at_the_opposite_face_eV": 0.94, "k_mesh": [4, 4, 1], "largest_force_eV_per_angstrom": 0.099, "relaxation_settled": true, "thickest_mixed_layer_angstrom": 0.3, "contact_atoms": 41, "contact_atoms_over_3.6_angstrom_from_the_semiconductors": 25, "structure_from_the_learned_potential": {"lattice_angstrom": [[6.377, 5.523, 0.0], [-7.971, 2.761, 0.0], [-0.525, -1.732, 36.128]], "species": ["Au", "Au", "Au", "Mg", "Mg", "Mg", "Au", "Au", "Au", "Mg", "Mg", "Mg", "Ga", "N", "N", "Ga", "Ga", "N", "Ga", "N", "Ga", "N", "N", "N", "Mg", "Ga", "Ga", "Ga", "N", "Ga", "Ga", "N", "N", "N", "N", "N", "N", "Ga", "Ga", "Ga", "Ga", "Ga", "Ga", "Ga", "Ga", "Ga", "Ga", "N", "N", "N", "N", "N", "N", "N", "Ga", "Ga", "Ga", "Ga", "Ga", "Ga", "Ga", "N", "N", "N", "N", "N", "N", "N", "Ga", "Ga", "Ga", "Ga", "Ga", "Ga", "Ga", "N", "N", "N", "N", "N", "N", "N", "Ga", "Ga", "Ga", "Ga", "Ga", "Ga", "Ga", "N", "N", "N", "N", "N", "N", "N", "Ga", "Ga", "Ga", "Ga", "Ga", "Ga", "Ga", "N", "N", "N", "N", "N", "N", "N", "Ga", "Ga", "Ga", "Ga", "Ga", "Ga", "Ga", "N", "N", "N", "N", "N", "N", "N", "Ga", "Ga", "Ga", "Ga", "Ga", "Ga", "Ga", "N", "N", "N", "N", "N", "N", "N", "Mg", "Mg", "Mg", "Mg", "Au", "Au", "Au", "Au", "Mg", "Mg", "Mg", "Au", "Au", "Mg", "Mg", "Mg", "Au", "Au", "Au", "Mg", "Mg", "Mg", "Au", "Au", "Au", "Mg", "Mg", "Mg"], "cartesian_positions_angstrom": [[-0.848, 6.784, -15.782], [-2.317, 2.027, -15.403], [2.419, 3.118, -15.738], [4.55, 4.882, -15.052], [-0.126, 3.209, -13.831], [-5.115, 2.436, -13.99], [0.187, 0.416, -13.406], [1.544, 5.248, -13.01], [-2.914, 3.881, -12.947], [-1.26, 6.006, -13.239], [-2.414, 1.205, -12.894], [3.003, 2.873, -13.163], [0.02, 0.023, -10.823], [-1.545, 0.964, -10.174], [-1.589, 6.435, -10.167], [0.083, 5.549, -10.692], [-4.722, 2.803, -10.665], [3.204, 3.513, -10.051], [-1.596, 2.836, -10.668], [-6.37, 3.686, -10.125], [-3.168, 5.417, -10.673], [1.526, 6.548, -9.993], [0.005, 3.722, -10.04], [-3.165, 3.653, -9.908], [3.113, 5.444, -10.508], [1.551, 2.773, -10.72], [1.578, 6.467, -8.061], [-6.37, 3.675, -8.126], [-3.161, 5.534, -7.456], [-3.181, 3.676, -7.989], [0.008, 3.677, -8.063], [1.595, 2.745, -7.467], [3.198, 5.514, -7.525], [-1.576, 2.743, -7.45], [6.381, 5.519, -7.51], [-0.008, 5.518, -7.466], [-4.795, 2.771, -7.428], [3.199, 3.635, -8.096], [-1.583, 6.443, -8.138], [-1.579, 0.93, -8.159], [-4.789, 2.764, -5.482], [-3.181, 5.537, -5.488], [-1.588, 2.754, -5.492], [-0.004, 5.521, -5.502], [0.002, 0.001, -5.528], [1.593, 2.762, -5.511], [3.199, 5.516, -5.533], [-6.383, 3.686, -4.873], [3.186, 3.68, -4.88], [-3.183, 3.689, -4.878], [-1.581, 6.453, -4.874], [-1.593, 0.916, -4.887], [-0.003, 3.68, -4.873], [1.604, 6.433, -4.887], [-6.377, 3.682, -2.917], [3.188, 3.682, -2.917], [-3.188, 3.682, -2.917], [-1.594, 6.443, -2.917], [-1.594, 0.92, -2.917], [0.0, 3.682, -2.917], [1.594, 6.443, -2.917], [-4.783, 2.761, -2.277], [-3.188, 5.522, -2.277], [-1.594, 2.761, -2.277], [0.0, 5.522, -2.277], [0.0, 0.0, -2.277], [1.594, 2.761, -2.277], [3.188, 5.522, -2.277], [-4.783, 2.761, -0.32], [-3.188, 5.522, -0.32], [-1.594, 2.761, -0.32], [0.0, 5.522, -0.32], [0.0, 0.0, -0.32], [1.594, 2.761, -0.32], [3.188, 5.522, -0.32], [-6.377, 3.682, 0.32], [3.188, 3.682, 0.32], [-3.188, 3.682, 0.32], [-1.594, 6.443, 0.32], [-1.594, 0.92, 0.32], [0.0, 3.682, 0.32], [1.594, 6.443, 0.32], [-6.377, 3.682, 2.277], [3.188, 3.682, 2.277], [-3.188, 3.682, 2.277], [-1.594, 6.443, 2.277], [-1.594, 0.92, 2.277], [0.0, 3.682, 2.277], [1.594, 6.443, 2.277], [-4.783, 2.761, 2.917], [-3.188, 5.522, 2.917], [-1.594, 2.761, 2.917], [0.0, 5.522, 2.917], [0.0, 0.0, 2.917], [1.594, 2.761, 2.917], [3.188, 5.522, 2.917], [-4.788, 2.769, 4.868], [-3.185, 5.525, 4.867], [-1.583, 2.764, 4.867], [-0.003, 5.523, 4.867], [0.007, 0.0, 4.868], [1.59, 2.763, 4.87], [3.188, 5.521, 4.87], [-6.382, 3.688, 5.524], [3.187, 3.674, 5.501], [-3.183, 3.679, 5.492], [-1.593, 6.445, 5.515], [-1.588, 0.92, 5.493], [0.003, 3.689, 5.525], [1.588, 6.448, 5.493], [-3.171, 3.668, 7.433], [-1.582, 0.908, 7.436], [1.577, 6.461, 7.438], [3.176, 3.656, 7.454], [-1.59, 6.442, 7.472], [-6.39, 3.714, 7.488], [0.016, 3.703, 7.49], [3.179, 5.52, 8.015], [-4.777, 2.784, 8.068], [-3.184, 5.498, 8.081], [-1.581, 2.742, 8.082], [0.002, 5.551, 8.137], [-1.6, 8.276, 8.125], [1.588, 2.782, 8.156], [3.128, 5.49, 9.92], [-4.784, 2.811, 10.001], [-3.22, 5.443, 10.012], [-1.511, 2.705, 10.014], [-7.962, 2.756, 10.082], [0.053, 5.607, 10.116], [1.579, 2.834, 10.182], [1.663, 6.52, 10.693], [3.24, 3.704, 10.684], [-1.665, 0.854, 10.756], [-6.38, 3.701, 10.658], [-0.049, 3.752, 10.758], [-3.11, 3.608, 10.792], [-1.671, 6.412, 10.832], [4.636, 4.575, 12.014], [-3.228, 1.756, 12.036], [-1.473, 4.567, 12.122], [-6.186, 3.526, 12.626], [-0.762, 1.95, 13.923], [0.998, 6.591, 13.853], [-3.954, 5.062, 13.559], [3.628, 5.491, 14.448], [1.407, 3.792, 14.164], [-1.572, 7.413, 14.652], [-3.387, 2.766, 15.004], [-1.178, 4.72, 14.876], [-6.162, 4.009, 15.204], [-3.957, 5.853, 15.984], [-0.748, 1.375, 16.62], [0.99, 6.005, 16.482], [-3.276, 2.147, 17.618], [-1.742, 6.945, 17.313], [1.425, 3.341, 17.245], [3.528, 5.04, 18.176], [-1.314, 4.213, 17.679], [-5.896, 3.308, 17.785], [-3.858, 5.053, 18.536], [-0.839, 2.103, 19.415], [0.955, 6.584, 19.321], [-3.472, 2.947, 20.388], [-1.658, 7.755, 19.943], [1.165, 3.937, 20.075]]}, "structure_relaxed_in_r2scan": {"lattice_angstrom": [[6.377, 5.523, 0.0], [-7.971, 2.761, 0.0], [-0.604, -1.604, 36.131]], "species": ["Au", "Au", "Au", "Mg", "Mg", "Mg", "Au", "Au", "Au", "Mg", "Mg", "Mg", "Ga", "N", "N", "Ga", "Ga", "N", "Ga", "N", "Ga", "N", "N", "N", "Mg", "Ga", "Ga", "Ga", "N", "Ga", "Ga", "N", "N", "N", "N", "N", "N", "Ga", "Ga", "Ga", "Ga", "Ga", "Ga", "Ga", "Ga", "Ga", "Ga", "N", "N", "N", "N", "N", "N", "N", "Ga", "Ga", "Ga", "Ga", "Ga", "Ga", "Ga", "N", "N", "N", "N", "N", "N", "N", "Ga", "Ga", "Ga", "Ga", "Ga", "Ga", "Ga", "N", "N", "N", "N", "N", "N", "N", "Ga", "Ga", "Ga", "Ga", "Ga", "Ga", "Ga", "N", "N", "N", "N", "N", "N", "N", "Ga", "Ga", "Ga", "Ga", "Ga", "Ga", "Ga", "N", "N", "N", "N", "N", "N", "N", "Ga", "Ga", "Ga", "Ga", "Ga", "Ga", "Ga", "N", "N", "N", "N", "N", "N", "N", "Ga", "Ga", "Ga", "Ga", "Ga", "Ga", "Ga", "N", "N", "N", "N", "N", "N", "N", "Mg", "Mg", "Mg", "Mg", "Au", "Au", "Au", "Au", "Mg", "Mg", "Mg", "Au", "Au", "Mg", "Mg", "Mg", "Au", "Au", "Au", "Mg", "Mg", "Mg", "Au", "Au", "Au", "Mg", "Mg", "Mg"], "cartesian_positions_angstrom": [[-0.814, 6.773, -15.685], [-2.425, 2.032, -15.419], [2.425, 3.134, -15.766], [4.523, 4.878, -15.0], [-0.205, 3.267, -13.914], [-5.048, 2.417, -14.058], [0.263, 0.516, -13.368], [1.527, 5.264, -12.984], [-2.901, 3.905, -12.922], [-1.306, 6.088, -13.144], [-2.348, 1.256, -12.866], [2.883, 2.745, -13.21], [0.006, 0.036, -10.823], [-1.549, 0.976, -10.159], [-1.603, 6.439, -10.171], [0.081, 5.551, -10.7], [-4.722, 2.794, -10.666], [3.2, 3.528, -10.059], [-1.607, 2.849, -10.706], [-6.373, 3.669, -10.101], [-3.187, 5.42, -10.712], [1.518, 6.543, -9.978], [0.003, 3.719, -10.049], [-3.169, 3.663, -9.905], [3.114, 5.462, -10.486], [1.553, 2.755, -10.666], [1.572, 6.472, -8.061], [-6.375, 3.673, -8.119], [-3.167, 5.535, -7.446], [-3.183, 3.676, -8.002], [-0.003, 3.686, -8.08], [1.588, 2.751, -7.469], [3.194, 5.513, -7.519], [-1.577, 2.742, -7.446], [6.373, 5.516, -7.506], [-0.018, 5.525, -7.462], [-4.798, 2.777, -7.417], [3.198, 3.635, -8.102], [-1.594, 6.442, -8.15], [-1.581, 0.932, -8.167], [-4.791, 2.766, -5.478], [-3.179, 5.533, -5.495], [-1.586, 2.749, -5.495], [-0.007, 5.523, -5.504], [-0.003, -0.002, -5.531], [1.594, 2.758, -5.508], [3.193, 5.519, -5.534], [-6.39, 3.683, -4.871], [3.187, 3.683, -4.881], [-3.183, 3.684, -4.873], [-1.59, 6.452, -4.87], [-1.595, 0.909, -4.88], [0.002, 3.682, -4.873], [1.599, 6.436, -4.881], [-6.377, 3.682, -2.917], [3.188, 3.682, -2.917], [-3.188, 3.682, -2.917], [-1.594, 6.443, -2.917], [-1.594, 0.92, -2.917], [0.0, 3.682, -2.917], [1.594, 6.443, -2.917], [-4.783, 2.761, -2.277], [-3.188, 5.522, -2.277], [-1.594, 2.761, -2.277], [0.0, 5.522, -2.277], [0.0, 0.0, -2.277], [1.594, 2.761, -2.277], [3.188, 5.522, -2.277], [-4.783, 2.761, -0.32], [-3.188, 5.522, -0.32], [-1.594, 2.761, -0.32], [0.0, 5.522, -0.32], [0.0, 0.0, -0.32], [1.594, 2.761, -0.32], [3.188, 5.522, -0.32], [-6.377, 3.682, 0.32], [3.188, 3.682, 0.32], [-3.188, 3.682, 0.32], [-1.594, 6.443, 0.32], [-1.594, 0.92, 0.32], [0.0, 3.682, 0.32], [1.594, 6.443, 0.32], [-6.377, 3.682, 2.277], [3.188, 3.682, 2.277], [-3.188, 3.682, 2.277], [-1.594, 6.443, 2.277], [-1.594, 0.92, 2.277], [0.0, 3.682, 2.277], [1.594, 6.443, 2.277], [-4.783, 2.761, 2.917], [-3.188, 5.522, 2.917], [-1.594, 2.761, 2.917], [0.0, 5.522, 2.917], [0.0, 0.0, 2.917], [1.594, 2.761, 2.917], [3.188, 5.522, 2.917], [-4.789, 2.764, 4.871], [-3.186, 5.518, 4.87], [-1.583, 2.757, 4.869], [-0.003, 5.518, 4.87], [0.007, -0.006, 4.87], [1.589, 2.758, 4.873], [3.187, 5.515, 4.873], [-6.382, 3.683, 5.524], [3.187, 3.668, 5.501], [-3.181, 3.672, 5.489], [-1.594, 6.439, 5.515], [-1.588, 0.912, 5.492], [0.003, 3.685, 5.523], [1.588, 6.444, 5.493], [-3.17, 3.655, 7.431], [-1.581, 0.896, 7.437], [1.577, 6.451, 7.44], [3.174, 3.645, 7.455], [-1.589, 6.433, 7.474], [-6.391, 3.702, 7.492], [0.016, 3.693, 7.491], [3.18, 5.509, 8.008], [-4.775, 2.774, 8.065], [-3.183, 5.484, 8.072], [-1.579, 2.729, 8.077], [0.004, 5.541, 8.135], [-1.601, 8.265, 8.128], [1.587, 2.77, 8.155], [3.126, 5.469, 9.919], [-4.785, 2.794, 10.004], [-3.224, 5.421, 10.006], [-1.511, 2.682, 10.012], [-7.962, 2.737, 10.093], [0.051, 5.586, 10.12], [1.574, 2.817, 10.185], [1.663, 6.502, 10.687], [3.238, 3.683, 10.674], [-1.671, 0.827, 10.757], [-6.378, 3.684, 10.667], [-0.056, 3.734, 10.758], [-3.105, 3.583, 10.787], [-1.675, 6.386, 10.826], [4.63, 4.528, 12.01], [-3.217, 1.731, 12.028], [-1.507, 4.546, 12.106], [-6.15, 3.54, 12.633], [-0.787, 1.957, 13.96], [1.005, 6.599, 13.88], [-3.946, 5.08, 13.622], [3.64, 5.463, 14.486], [1.404, 3.81, 14.211], [-1.564, 7.428, 14.697], [-3.376, 2.742, 15.045], [-1.175, 4.724, 14.884], [-6.173, 4.038, 15.201], [-3.924, 5.842, 16.066], [-0.708, 1.387, 16.68], [1.008, 6.034, 16.518], [-3.268, 2.169, 17.683], [-1.652, 6.952, 17.359], [1.431, 3.335, 17.238], [3.556, 5.081, 18.181], [-1.305, 4.243, 17.682], [-5.795, 3.385, 17.76], [-3.774, 5.132, 18.623], [-0.923, 2.128, 19.429], [0.845, 6.645, 19.261], [-3.531, 3.072, 20.45], [-1.694, 7.839, 19.965], [1.083, 4.028, 19.959]]}}], "notes_on_the_results": {"notes": ["the search could add or remove atoms at the chemical potentials given, as if from a reservoir, and the interface energy includes what that gained; had the two crystals been their only source, with pure elements left over, the same cells would give 1.69 J/m², or less if those elements reacted in turn"]}, "run_times": ["structure search with the learned potential PET-MAD, 2 runs (166 to 172 atoms): 543 to 546 s each on 16 vCPUs (Intel Xeon).", "r²SCAN relaxation in our DFT code, 2 runs (166 to 172 atoms): 304 to 496 s each on 16 vCPUs (Intel Xeon).", "r²SCAN single point in our DFT code (172 atoms): 1,171 s on 16 vCPUs (Intel Xeon).", "r²SCAN single point in our DFT code (166 atoms): 407 s on 16 vCPUs (Intel Xeon)."]}